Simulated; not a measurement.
{"formula": "RbFeS2", "space_group": "C2/c", "property": "phonon spectrum", "method": {"name": "harmonic phonons by finite displacements in r²SCAN+rVV10", "program": "The DFT code for the forces and phonopy 4.13 for the interpolation, with our own scripts for the force constants and sums", "known_error": "In our tests of r²SCAN on magnetic insulators, mostly with a U, the highest optical frequency at Γ, without any longitudinal shift, was typically 1% from the measured one and at worst 35% (17 crystals), and the entropy, which lacks the spins' part, up to 22% too low (4)."}, "notes": ["The force constants are from frozen waves at 6 distinct wavevectors, on a superlattice that is at least 10 Å across.", "The LO–TO splitting is from Born charges and ε∞ found by perturbation theory with PBEsol+U, on the crystal as relaxed in PBEsol+U, with a U of 3.5 eV on Fe, so the longitudinal modes and the highest frequency are less sure than the rest.", "The optical frequencies at Γ are without the shift of the longitudinal modes.", "The sums over the modes are given whether or not the crystal survives to each temperature, and leave out anharmonicity, thermal expansion and the spins' part.", "An instability between the calculated wavevectors could be missed, as could a weak one to a uniform strain.", "The Debye temperature is that of a Debye spectrum with the same mean frequency, and can lie far from the usual one, which rests on the sound waves.", "The dispersion's lines are in the reciprocal axes of the conventional cell, and run from Γ up to the wave that doubles the primitive cell. A point with * is interpolated, which is least sure for the lowest branches, and can make a real mode imaginary. At ζ = 0 the longitudinal modes have their shift for that direction.", "Wavevectors q are in the reciprocal axes of the conventional cell. After ≡ comes the shortest equivalent one.", "The remaining notes are on the crystal's structure and ground state.", "Without a U, the gap in r²SCAN+rVV10 of a compound with moments on an open d shell can be several times too narrow.", "r²SCAN+rVV10 can choose the wrong magnetic order, or give one to a crystal that really has none."], "values": {"has_imaginary_modes": false, "highest_frequency_cm-1": 399, "optical_frequencies_at_gamma_cm-1": [58, 75, 76, 84, 86, 90, 91, 130, 139, 159, 160, 173, 238, 289, 299, 303, 313, 364, 380, 385, 392], "highest_longitudinal_frequency_at_gamma_cm-1": 398, "frequencies_at_zone_boundary_cm-1": {"q = (1, 0, 0) ≡ (0, 1, 0)": [18, 44, 61, 67, 69, 76, 82, 85, 85, 91, 129, 138, 159, 167, 173, 236, 289, 299, 304, 312, 361, 384, 389, 399], "q = (1/2, 1/2, 0)": [38, 54, 57, 62, 66, 71, 77, 85, 92, 93, 130, 138, 153, 164, 170, 238, 288, 298, 304, 314, 361, 379, 398, 398], "q = (0, 0, 1/2)": [50, 50, 61, 61, 71, 71, 88, 88, 95, 95, 138, 138, 162, 162, 185, 185, 309, 309, 320, 320, 370, 370, 383, 383], "q = (1/2, 1/2, 1/2)": [53, 56, 63, 67, 74, 74, 80, 86, 95, 101, 137, 138, 162, 163, 186, 187, 309, 309, 318, 320, 367, 373, 377, 387], "q = (1, 0, 1/2) ≡ (0, 1, 1/2)": [60, 60, 67, 67, 75, 75, 80, 80, 101, 101, 136, 136, 163, 163, 187, 187, 309, 309, 318, 318, 363, 363, 386, 386]}, "dispersion_cm-1": {"(ζ, 0, 0)": {"ζ = 0": [0, 0, 0, 58, 75, 76, 84, 87, 90, 111, 130, 139, 159, 160, 173, 238, 289, 299, 303, 313, 364, 385, 392, 397], "ζ = 1/4*": [22, 31, 40, 58, 71, 72, 81, 88, 92, 105, 130, 139, 156, 161, 172, 237, 288, 299, 303, 314, 363, 382, 395, 398], "ζ = 1/2*": [42, 55, 56, 59, 68, 69, 73, 89, 92, 94, 130, 138, 152, 164, 171, 237, 288, 298, 304, 314, 361, 381, 397, 399], "ζ = 3/4*": [36, 54, 56, 60, 67, 75, 83, 85, 88, 89, 130, 138, 156, 166, 172, 237, 288, 299, 304, 313, 360, 383, 392, 399], "ζ = 1": [18, 44, 61, 67, 69, 76, 82, 85, 85, 91, 129, 138, 159, 167, 173, 236, 289, 299, 304, 312, 361, 384, 389, 399]}, "(0, ζ, 0)": {"ζ = 0": [0, 0, 0, 58, 75, 76, 86, 90, 91, 102, 130, 139, 159, 160, 173, 238, 289, 299, 303, 313, 364, 380, 392, 397], "ζ = 1/4*": [5, 13, 24, 60, 74, 75, 83, 87, 94, 101, 130, 139, 159, 161, 173, 237, 289, 299, 303, 313, 364, 380, 391, 398], "ζ = 1/2*": [11, 26, 46, 67, 72, 73, 75, 89, 95, 98, 130, 138, 159, 163, 173, 237, 289, 299, 303, 313, 362, 382, 390, 398], "ζ = 3/4*": [16, 38, 64, 66, 68, 71, 75, 89, 92, 92, 129, 138, 159, 166, 173, 236, 289, 299, 303, 312, 361, 384, 389, 399], "ζ = 1": [18, 44, 61, 67, 69, 76, 82, 85, 85, 91, 129, 138, 159, 167, 173, 236, 289, 299, 304, 312, 361, 384, 389, 399]}, "(0, 0, ζ)": {"ζ = 0": [0, 0, 0, 58, 75, 76, 84, 90, 91, 94, 130, 139, 159, 160, 173, 238, 289, 299, 303, 346, 364, 385, 386, 392], "ζ = 1/8*": [12, 20, 38, 61, 73, 74, 85, 90, 94, 94, 123, 130, 166, 166, 171, 230, 292, 300, 304, 344, 364, 384, 385, 391], "ζ = 1/4*": [27, 38, 65, 65, 69, 71, 86, 86, 102, 104, 113, 116, 164, 176, 176, 213, 300, 304, 306, 340, 363, 380, 384, 389], "ζ = 3/8*": [42, 49, 62, 65, 69, 73, 86, 88, 95, 104, 121, 133, 153, 182, 183, 191, 307, 307, 310, 331, 366, 375, 383, 386], "ζ = 1/2": [50, 50, 61, 61, 71, 71, 88, 88, 95, 95, 138, 138, 162, 162, 185, 185, 309, 309, 320, 320, 370, 370, 383, 383]}}, "density_of_states": {"bin_width_cm-1": 20, "percent_of_modes": [0, 2, 8, 16, 12, 6, 5, 3, 7, 4, 1, 2, 0, 0, 3, 10, 3, 2, 6, 9]}, "mean_frequency_cm-1": 185, "mean_frequency_by_element_cm-1": {"Rb": 71, "Fe": 218, "S": 226}, "debye_temperature_of_the_mean_frequency_K": 356, "widest_gap_cm-1": 50, "branch_groups": [{"branches": 16, "range_cm-1": [0, 238], "kinetic_energy_percent": {"S": 41, "Rb": 37, "Fe": 22}}, {"branches": 8, "range_cm-1": [288, 399], "kinetic_energy_percent": {"S": 68, "Fe": 32}}], "zero_point_energy_meV_per_atom": 34.5, "vibrational_free_energy_meV_per_atom": {"50 K": 34, "100 K": 29, "200 K": 8, "298 K": -24, "600 K": -162, "1000 K": -404}, "vibrational_entropy_J_per_K_mol_atoms": {"50 K": 5.4, "100 K": 13.6, "200 K": 26.2, "298 K": 34.9, "600 K": 51.5, "1000 K": 64.1}, "isochoric_heat_capacity_J_per_K_mol_atoms": {"50 K": 8.8, "100 K": 15.0, "200 K": 20.8, "298 K": 22.8, "600 K": 24.4, "1000 K": 24.7}, "isochoric_specific_heat_at_298_K_J_per_g_K": 0.445, "mean_on_site_force_constant_N_per_m": {"Rb": 28, "Fe": 206, "S": 121}, "rms_displacement_along_one_axis_at_298_K_Å": {"Rb": 0.151, "Fe": 0.118, "S": 0.135}, "rms_displacement_along_one_axis_at_0_K_Å": {"Rb": 0.055, "Fe": 0.047, "S": 0.059}, "rms_displacement_by_axis_at_298_K_Å": {"Rb": {"a": 0.149, "b": 0.152, "c": 0.151}, "Fe": {"a": 0.118, "b": 0.129, "c": 0.096}, "S": {"a": 0.136, "b": 0.141, "c": 0.117}}}, "structure": {"cell": {"a": 7.14, "b": 11.604, "c": 5.44, "beta": 112.36}, "sites": [["Rb", "4e", 0, 0.1442, 0.25], ["Fe", "4e", 0, 0.5026, 0.25], ["S", "8f", 0.191, 0.3935, 0.0997]], "relaxed_in": "r²SCAN+rVV10", "starting_structure": "a calculated one from the Materials Project"}, "ground_state": {"method": "r²SCAN+rVV10", "program": "dft", "energy_above_hull_meV_per_atom": 0, "magnetic_order": "antiferromagnetic"}, "notes_on_the_results": {"notes": ["The zone's boundary is listed only where a wave doubles the cell. The softest mode there has 35% of its kinetic energy on S, 34% on Rb and 30% on Fe.", "The forces are those of its calculated antiferromagnetic order at 0 K."]}, "run_times": {"this_property": ["r²SCAN+rVV10 single point, 58 runs (spin-polarised): from 12 s (8 atoms, 128 k-points) to 40 s (16 atoms, 64 k-points) on 16 vCPUs (AMD EPYC), summing to 20 min.", "PBEsol+U single point, 2 runs (8 atoms, spin-polarised): 12 s (48 k-points) and 28 s (192 k-points) on 4 vCPUs (AMD EPYC).", "PBEsol+U relaxation (8 atoms, 48 k-points, spin-polarised, 5 steps): 15 s on 4 vCPUs (AMD EPYC).", "PBEsol+U single point with band energies, 2 runs (8 atoms, 192 k-points, spin-polarised): 11 s (bands at 97 k-points) and 15 s (bands at 57 k-points) on 16 vCPUs (AMD EPYC).", "PBEsol+U single point with band energies (8 atoms, 192 k-points, bands at 34 k-points, spin-polarised): 32 s on 4 vCPUs (AMD EPYC).", "PBEsol+U DFPT permittivity and Born charges with their ground state (8 atoms, 80 k-points, further k-points of its own for the field's response, spin-polarised): 26 s on 16 vCPUs (AMD EPYC).", "phonopy, phonon spectrum and thermal properties from given force constants (8 atoms): 3 s on 4 vCPUs (AMD EPYC).", "phonopy, phonon density of states from given force constants (8 atoms): 2 s on 4 vCPUs (AMD EPYC).", "phonopy, phonon dispersion from given force constants (8 atoms): 1 s on 4 vCPUs (AMD EPYC).", "Together these used 5.7 vCPU-hours."]}}